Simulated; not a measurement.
{"formula": "LaCrO4Br", "space_group": "C2/m", "property": "refractive index and optical absorption", "method": {"name": "r²SCAN by independent particles, moved to HSE06's gap, without excitons, local fields, phonons or spin–orbit coupling", "program": "dft", "known_error": "In our tests on 54 crystals with direct gaps over 1.2 eV, it missed the refractive index measured below the gap by 3% on average, while Abbe numbers were about a quarter too high, and absorption near the edge was often only half the measured."}, "notes": ["r²SCAN misplaces the f levels of La, so the transitions from or to them are unreliable.", "The onsets share the error of HSE06's gap. In our tests on eight compounds of Cr, Fe, Co or Ni without moments, HSE06's gap was always wider than the measured one, by 0.5 to 2.3 eV, about as much as it lay above plain r²SCAN's.", "Coordinates of k are in the reciprocal axes of the conventional cell.", "The remaining notes are on the crystal's structure and ground state.", "The gap in r²SCAN is typically 20 to 30% too narrow, by our tests."], "caution": "Some of these results are doubtful; see the notes after them.", "structure": {"cell": {"a": 10.512, "b": 7.396, "c": 6.916, "beta": 103.83}, "sites": [["La", "4i", 0.235, 0, 0.1348], ["Cr", "4i", 0.3639, 0, 0.7394], ["Br", "4i", 0.0238, 0, 0.7537], ["O", "4i", 0.2908, 0, 0.505], ["O", "4i", 0.4792, 0, 0.2359], ["O", "8j", 0.1806, 0.3243, 0.1408]], "relaxed_in": "r²SCAN", "starting_structure": "a calculated one from the Alexandria database"}, "values": {"refractive_index_at_long_wavelengths": 2.12, "electronic_permittivity": 4.49, "refractive_index_at_589_nm": 2.27, "refractive_index_at_589_nm_by_polarisation": {"along b": 2.17, "along c": 2.27, "perpendicular to the bc plane": 2.38}, "birefringence_at_long_wavelengths": 0.19, "birefringence_at_589_nm": 0.211, "abbe_number": null, "onset_of_direct_absorption_at_1_per_μm_eV": 2.69, "onset_above_band_gap_eV": 0.85, "onset_of_direct_absorption_at_10_per_μm_eV": 2.82, "direct_absorption_at_589_nm_per_μm": 0.47, "efficiency_of_an_ideal_solar_cell_0.5_μm_thick_by_direct_absorption_percent": 12.1}, "ground_state": {"method": "r²SCAN", "program": "dft", "energy_above_hull_meV_per_atom": 0, "magnetic_order": "none"}, "notes_on_the_results": {"notes": ["Every transition is moved up by 0.78 eV, which makes the least direct gap 2.00 eV, as in HSE06. The band gap in HSE06 is 1.84 eV, and without phonons nothing is absorbed between the two.", "The transition across r²SCAN's least direct gap, at a point near k = (0.3, 0.37, 0.01), is forbidden or nearly so: its Kane energy 2|p|²/m is under 0.01 eV. No transition at that point up to 3.0 eV higher has a mean Kane energy of 1 eV.", "Direct absorption that is under 1 per μm, but can still matter in a thick piece, begins at the least direct gap of 2.00 eV.", "Some polarisation reaches 1 per μm at 2.03 eV, and each has done so by 2.24 eV. But they don't all reach it at once until 2.70 eV.", "Up to 9 eV, the mean ε₂, smoothed by 0.1 eV, has peaks of 2.1 at 3.4 eV, 4.4 at 4.5 eV, 4.9 at 5.8 eV and 6.1 at 7.7 eV.", "Light of 589 nm lies above the direct gap, so the index there is the real part of a complex one, which we haven't tested and which can change fast with the wavelength. The mean index rises by 0.1570 from 656 to 486 nm, for an Abbe number of 8.1, which doesn't count, since the crystal absorbs at or near those wavelengths.", "Sunlight (AM1.5G) offers 18.6 mA/cm² above the band gap of 1.84 eV, of which a film 500 nm thick on a mirror, with no reflection at its front, absorbs 8.6 by direct transitions. With only the radiative loss of a perfect absorber with that gap, a film's efficiency would be 12.1%."]}, "run_times": {"this_property": ["HSE06 single point with band energies (14 atoms, 75 k-points, bands at 7 k-points): 38 s on 16 vCPUs (Intel Xeon).", "r²SCAN single point with independent-particle optics (14 atoms, 75 k-points, 142 bands, k·p interpolation between the k-points): 1.7 min on 4 vCPUs (Intel Xeon).", "r²SCAN single point with independent-particle optics (14 atoms, 75 k-points, 1 k-point for the optics, 54 empty bands): 28 s on 4 vCPUs (Intel Xeon).", "Together these used 19 vCPU-minutes."]}}